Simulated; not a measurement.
{"formula": "BaGdCuTe2Se", "space_group": "Cmcm", "property": "magnetic ground state among collinear orders", "method": {"name": "r²SCAN+rVV10", "program": "dft", "known_error": "On compounds whose moments are Gd's in our tests, it told rightly whether a magnet has a net moment or is an antiferromagnet in 74 of 88, and gave a net moment to 14 of the 68 antiferromagnets. Its competing phases and elements may have used any of our builds. Put on one zero, their energies agreed within 0.13 meV per atom in nine of ten, but about one magnetic run in fifty ended in another state."}, "notes": ["The moments are spins alone, and a site's is that within a sphere whose radius is about 0.4 of its atom's shortest bond.", "The values with spin–orbit coupling rest on a further run, with no atom moved and the spins started along c. All the others leave it out.", "Without spin–orbit coupling, a narrow gap in r²SCAN+rVV10 of a compound of Sb, Te, Hg or Tl can be too wide as well as too narrow.", "With spin–orbit coupling a gap in r²SCAN+rVV10 is usually too narrow, so it needn't be nearer the real one than the gap without."], "caution": "Some of these results are doubtful; see the notes after them.", "values": {"magnetic_order": "antiferromagnetic", "kind_of_order_is_decided_in_this_method": false, "net_moment_μB_per_formula_unit": 0.0, "site_moments_μB": {"Gd": [6.99, -6.99]}, "with_spin_orbit": {"sizes_of_spin_moments_μB": {"Gd": 6.97}}, "without_it_on_the_same_k_points": {"sizes_of_spin_moments_μB": {"Gd": 6.99}}, "list_of_orders": [{"order": "the ground state's order (spins opposed in none of the Gd–Gd pairs at 4.34 Å, all at 5.46 Å and none at 7.65 Å)", "energy_meV_per_magnetic_atom": -0.9}, {"order": "spins opposed in none of the Gd–Gd pairs at 4.34 Å, all at 5.46 Å and all at 7.65 Å", "energy_meV_per_magnetic_atom": -0.8}, {"order": "spins opposed in all of the Gd–Gd pairs at 4.34 Å, all at 5.46 Å and half at 7.65 Å", "energy_meV_per_magnetic_atom": -0.6}, {"order": "spins opposed in none of the Gd–Gd pairs at 4.34 Å, half at 5.46 Å and all at 7.65 Å", "energy_meV_per_magnetic_atom": -0.5}, {"order": "parallel spins", "energy_meV_per_magnetic_atom": 0}]}, "structure": {"cell": {"a": 4.345, "b": 14.678, "c": 10.912}, "sites": [["Ba", "4c", 0, 0.27, 0.25], ["Gd", "4a", 0, 0, 0], ["Cu", "4c", 0, 0.5296, 0.25], ["Te", "8f", 0, 0.3586, 0.5626], ["Se", "4c", 0, 0.9382, 0.25]], "relaxed_in": "r²SCAN+rVV10", "starting_structure": "a calculated one from the Open Quantum Materials Database"}, "ground_state": {"method": "r²SCAN+rVV10", "program": "dft", "energy_above_hull_meV_per_atom": 0}, "notes_on_the_results": {"notes": ["By their coarse meshes of k-points, the list's energies can be several meV off.", "The lowest orders that were compared lie within 1 meV per magnetic atom of each other, so in this method the crystal would order only below about 10 K, if at all, unless other pairs of spins couple more strongly.", "The magnetic order is undecided, since the lowest states are too close to rank with confidence. One of them has a net moment of 7.0 μB per formula unit, and the values are for another. Spins are parallel out to 4.34 Å, and opposed in all of the Gd–Gd pairs at 5.46 Å and in all at 6.97 Å. The spins form alternating (001) layers, 5.5 Å apart. The pairs that Se bridges at over 140° are Gd–Se–Gd at 5.46 Å (143°), all opposed.", "This is the lowest state found from nine collinear starts. The list's distances and energies, per Gd, are from rougher runs with fewer k-points, on the structure relaxed from parallel spins. With the full k-points, and relaxed only where that promised a gain, this state lies 0.8 meV per Gd below parallel spins. Relaxing this order promised next to no gain, so its structure is the one to which the parallel start relaxed. The gap depends on the order: in r²SCAN+rVV10 and on the same k-points, another state, with a net moment of 7.0 μB per formula unit, has a gap that is 0.19 eV narrower. The list leaves out further states, from −0.4 up."]}}